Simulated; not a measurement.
{"title": "A matched pair for the selective deposition of Ru: Ru(tmm)(CO)₃, with toluidine as the inhibitor, on Ru(0001) and on SiO₂", "precursor": "Ru(tmm)(CO)₃ [tricarbonyl(trimethylenemethane)ruthenium]", "inhibitor": "toluidine [p-toluidine]", "series": ["Selective deposition: Ru(tmm)(CO)₃ [tricarbonyl(trimethylenemethane)ruthenium], after each inhibitor, on two surfaces. The first is bare Ru(0001), and the second is amorphous SiO₂ with 4.1 OH per nm²"], "method": "Plane-wave PAW DFT, on periodic slabs. Learned potentials quenched any glass and proposed the poses and paths, and r²SCAN+rVV10 refined the lowest, so it gives the structures, bond lengths and charges. The other functionals' energies are single points on those structures, with hybrids only where the slab has a gap. A lower pose or path may exist, and only a few sorts of first reaction were searched. On a layer those were up to three sorts at what is left of the surface, and one attack on the inhibitor.", "known_errors": "Such calculations failed our test of whether they predict a measured selectivity. A kinetic rule, which we fixed beforehand, turned their energies into a call of growth on one surface, on the other, or with no selectivity. It was right for 22 of 50 published cases (44%), where always saying “no selectivity” is right for 25. Of the 25 selective cases it got 6 and had 3 backwards, and it called 9 of the other 25 selective. Where all the functionals agreed it was right for 19 of 38. On 24 further cases it got 11, as does that same guess. This tests the slabs, the energies and that rule together, and says nothing of any one energy's accuracy. The simpler comparisons of rates that are given here weren't tested themselves, and neither they nor the methods' agreement should be read as a forecast of whether or where a film grows. Each surface is one small, ideal patch, which is taken to stay as it is. A rate is that of the most reactive site that was found, however scarce, so a face with few such sites can seem as reactive as one with many. Steps, grain boundaries, dirt, later reactions, the precursor's decomposition in the gas and the growth of nuclei are left out, so a ratio of first steps' rates isn't a film's selectivity. This method's transition states missed our check against measurements: r²SCAN+rVV10 put 18 of 19, mostly of small molecules on silicon and metals, lower against the gas than experiments do, and was off by 0.38 eV on average (76% of their mean size, or 3.7 decades in a rate at 250 °C), and rev-vdW-DF2 by 0.30 eV (59%). A second check judged r²SCAN+rVV10's mean errors by pass marks that we fixed beforehand. Its measurements are mostly of small molecules, and its desorptions mostly of weakly bound ones, near 200 K. The 55 free-energy barriers to desorption from metals were 22% off, mostly too high, which passes, but is no better than guessing one value for all (rev-vdW-DF2 was 30% off, mostly too low, and misses). Without Au and Ag r²SCAN+rVV10's error is 32%, which would miss. The 31 on bare oxides and graphite were 18% off, which passes (rev-vdW-DF2 was 29% off, and misses). The 20 prefactors of desorption were 1.5 decades off, mostly too high, which only just passes, but is no better than guessing one value for all. The 16 free-energy barriers to a first reaction on metals were 26% off, mostly too low, which misses (rev-vdW-DF2 was 26% off, mostly too low, and misses). The 14 free-energy barriers to a layer's decomposition on metals were 51% off, mostly too high, which misses, and is no better than guessing one value for all (rev-vdW-DF2 was 50% off, and misses). The worst was four times too high, in a perfect layer that left its fragments no free site, and 3 more layers gave no value. The 10 chances that a precursor reacts at a collision were 4.2 decades off, too high in 8, which misses, and is no better than guessing one value for all (rev-vdW-DF2 was 4.0 decades off, too high in 8, and misses). About half of those references are our estimates from the dose that saturates a face, whereas the calculation is for its best site. The 12 chances that H₂ or CH₄ reacts at a collision with a metal were 1.6 decades off, too high in 12, which passes (rev-vdW-DF2 was 1.0 decades off, too high in 10, and passes). The 43 full layers' densities were 27% off, which misses. On metals the outcome was right for 42 of 43 molecules that react on heating, and 18 of 27 that leave whole, which misses. Another 5 of its slowest cases hadn't ended. No rate was checked for a precursor of Mo, Ru or Hf, on a native oxide, or for any precursor on a layer. The SiO₂ slab isn't in its lowest form. The values here count from the slab as it was prepared, unless they say otherwise.", "definitions": "Energies are electronic ones, in eV, with no zero-point term. A binding energy, a top and a reaction energy count from the surface and the molecule apart, and are negative where they lie lower. A reaction's top is its highest saddle, or what stands in for one, and its products may lie higher still. Its barrier is that top above the whole molecule's bound state, as it's given. No barrier was searched between that state and the gas or a path's start, so the desorption barrier is taken as the binding's size. A reaction's values are those of the site where its path was followed, and its product may lie lower at another. A table of the fastest reaction's rates takes each method's own fastest at each temperature. But on a layer each reaction's way in from the gas was followed too, and gives the top where it's the harder step. A star marks what is bound to the surface, and ·H a molecule or ligand that has taken up a hydrogen.", "rates": {"about": "Rates are by transition-state theory, from each named method's energies on r²SCAN+rVV10's structures, with a value for each temperature. The spread is the range of the methods' logarithms. rev-vdW-DF2 and optB88-vdW are close kin, so their agreement shows little. Gases are ideal, with their translation, rigid rotation, symmetry number and spin. Calculated vibrations are r²SCAN+rVV10's harmonic ones, of the whole molecule and of the surface's light atoms that it engages. A small imaginary one counts as real, and any under 50 cm⁻¹ is raised to that. Estimated vibrations come from a rule of ours, which turns a gas's rigid motions into soft vibrations and is fitted to calculated ones, so their prefactors are only typical ones. On 919 calculated states, most of them outside that fit, it misses the free energy's thermal part by 12% on average (about 13-fold in a rate at 280 °C), and by far more with bulky ligands, so it's shifted to match a like calculated state where there is one. For a bulky precursor that is bonded or reacting on an insulator's layer, that shift instead comes from fits of ours to how tightly its structure is held, made on about 4,000 calculated states. With each face left out in turn, they miss those states' thermal part by 5% on average (about threefold in a rate at 250 °C). They're less sure in the most crowded states, and at a top that is no saddle. On a conductor's layer the same fits are used, and are less sure, since they were made on insulators. They're corrected there by half of their mean miss on the clean face, for that precursor or else for others. Every site is taken to cover 0.2 nm², to match the calculated one, to ignore its neighbours and to trap each molecule that strikes it while it's empty. Desorption follows from that by detailed balance. “At once” marks a constant over kT/h, about 10¹³ s⁻¹, where this theory fails and no spread is given. A reaction's rate is how fast an unreacted site is converted for good, if that were its only reaction. A product can fall back until its by-product leaves, or until a further step uses it up, which is assumed to take a second. Only the time that a site spends unreacted is counted, so a rate can exceed that step's. An H atom that splits off an arriving molecule on a metal is assumed not to return. The rate includes the wait for a molecule, so it can't exceed the collisions, and methods that all reach that limit may still differ on the barrier. Tunnelling, other conformers and a weakly bound molecule's free gliding are left out, so the spread isn't the whole error. These are single steps on an ideal face, and not rates of growth.", "celsius": [150, 250, 350], "pressures_Pa": {"precursor": 10, "inhibitor": 100}}, "surfaces": {"Ru(0001)": {"is": "bare Ru(0001)", "work_function_eV": {"r²SCAN+rVV10": 5.15}}, "SiO₂": {"is": "amorphous SiO₂ with 4.1 OH per nm²", "note": "This is one patch of 1.5 nm² of one glass, whose sites differ from each other and from other patches'. It has strained small rings, and hollows about 5 Å deep.", "its_form_here": "These are the values of another form of the surface, 0.02 eV below the prepared one in r²SCAN+rVV10, to which it relaxed once a molecule was taken off.", "slab's_band_edges_from_the_vacuum_eV": {"r²SCAN+rVV10": {"highest_filled": -7.92, "lowest_empty": -1.73}, "HSE06-D3(BJ)": {"highest_filled": -8.86, "lowest_empty": -1.55}}}}, "precursor_on_the_clean_surfaces": {"Ru(0001)": {"cell": "1.01 nm², 64 atoms before the gas, 3×3 k-points and 540 eV", "doubts": ["Some of these results are doubtful; see the notes after them."], "whole_molecule": {"held_by": "10 bonds between its C and the face's Ru, 3 bonds between its Ru and the face's Ru and 1 bond between its O and the face's Ru", "shortest_distances_Å": {"its C to the face's Ru": 2.0, "its Ru to the face's Ru": 2.66, "its O to the face's Ru": 2.19}, "its_most_stretched_bond": "Ru–C, by 61%", "bader_charge_of_the_bound_molecule_e": -1.39, "binding_energy_eV": {"r²SCAN+rVV10": -4.17, "rev-vdW-DF2": -3.54, "optB88-vdW": -3.2, "spread": "0.97 eV (23%)"}, "vibrations": "calculated", "desorption": {"log10_prefactor_per_second_at_250_C": 18.9, "log10_rate_constant_per_second": {"r²SCAN+rVV10": [-32.3, -22.5, -15.8], "rev-vdW-DF2": [-24.7, -16.3, -10.7], "optB88-vdW": [-20.7, -13.1, -8.0], "spread": [11.6, 9.4, 7.8]}}}, "fastest_reaction_by_r²SCAN+rVV10_at_250_C": {"equation": "Ru(tmm)(CO)₃ → C₇H₅O₃Ru* + H*, by C–H scission", "doubts": ["Its top is the highest structure on the lowest way through all that DFT's search calculated, and may be no true saddle.", "Some of these results are doubtful; see the notes after them."], "sort": "scission of one of its C–H bonds", "lengths_at_its_top_Å": {"C–H, parting": 1.57}, "bader_charge_of_the_gas's_atoms_at_its_end_e": -1.74, "barrier_eV": {"r²SCAN+rVV10": 0.26, "rev-vdW-DF2": 0.26, "optB88-vdW": 0.31, "spread": "0.05 eV (19%)"}, "top_eV": {"r²SCAN+rVV10": -3.91, "rev-vdW-DF2": -3.27, "optB88-vdW": -2.89, "spread": "1.02 eV (26%)"}, "reaction_energy_eV": {"r²SCAN+rVV10": -4.55, "rev-vdW-DF2": -3.88, "optB88-vdW": -3.49, "spread": "1.06 eV (23%)"}, "vibrations": "calculated", "log10_prefactor_per_second_at_250_C": 13.1, "notes_on_the_results": {"doubts": ["An approximate top stands in for its transition state, so its rate is rough."]}}, "log10_rate_of_the_fastest_reaction_per_site_per_second": {"r²SCAN+rVV10": [4.2, 4.2, 4.1], "rev-vdW-DF2": [4.2, 4.2, 4.1], "optB88-vdW": [4.2, 4.2, 4.1], "spread": [0.0, 0.0, 0.0]}, "other_reactions": [{"equation": "Ru(tmm)(CO)₃ → Ru(tmm)(CO)₂* + CO*", "doubts": ["Some of these results are doubtful; see the notes after them."], "r²SCAN+rVV10": {"reaction_energy_eV": -4.26}, "notes_on_the_results": {"doubts": ["At 250 °C its product mostly falls back.", "Its top has no imaginary vibration among the atoms that were moved, so it's very flat, or needs more of the face to move.", "Its reaction energy is that of a lower form of the product, to which no way was calculated."]}}], "notes_on_the_results": {"doubts": ["The bound molecule has a bond far longer than in the gas (Ru–C, by 61%), so it's only loosely called whole. Its binding, and the barriers that count from it, are those of a molecule that has already opened or partly come apart."]}}, "SiO₂": {"cell": "1.45 nm², 101 atoms before the gas, 1×1 k-points and 540 eV", "whole_molecule": {"held_by": "1 hydrogen bond between its O and the face's H", "shortest_distances_Å": {"its O to the face's H": 2.04}, "bader_charge_of_the_bound_molecule_e": 0.04, "binding_energy_eV": {"r²SCAN+rVV10": -0.86, "rev-vdW-DF2": -0.73, "optB88-vdW": -1.06, "HSE06-D3(BJ)": -0.93, "ωB97M-V": -0.89, "spread": "0.33 eV (38%)"}, "vibrations": "calculated", "desorption": {"log10_prefactor_per_second_at_250_C": 17.6, "log10_rate_constant_per_second": {"r²SCAN+rVV10": [8.8, 10.5, 11.6], "rev-vdW-DF2": [10.3, 11.7, 12.7], "optB88-vdW": [6.3, 8.5, 9.9], "HSE06-D3(BJ)": [7.9, 9.8, 11.0], "ωB97M-V": [8.4, 10.2, 11.4], "spread": [4.0, 3.2, 2.8]}}}, "fastest_reaction_by_r²SCAN+rVV10_at_250_C": {"equation": "O–H* + Ru(tmm)(CO)₃ → O–Ru(CO)₃(tmm·H)*", "doubts": ["Some of these results are doubtful; see the notes after them."], "sort": "addition of the face's O–H to its tmm ligand and its Ru", "lengths_at_its_top_Å": {"O–H, parting": 1.51, "H–C, forming": 1.3, "Ru–O, forming": 3.41}, "bader_charge_of_the_gas's_atoms_at_its_end_e": 0.73, "barrier_eV": {"r²SCAN+rVV10": 1.03, "rev-vdW-DF2": 0.96, "optB88-vdW": 0.96, "HSE06-D3(BJ)": 1.05, "ωB97M-V": 1.02, "spread": "0.09 eV (9%)"}, "top_eV": {"r²SCAN+rVV10": 0.17, "rev-vdW-DF2": 0.24, "optB88-vdW": -0.1, "HSE06-D3(BJ)": 0.12, "ωB97M-V": 0.13, "spread": "0.34 eV (200%)"}, "reaction_energy_eV": {"r²SCAN+rVV10": -1.23, "rev-vdW-DF2": -1.05, "optB88-vdW": -1.39, "HSE06-D3(BJ)": -1.19, "ωB97M-V": -1.33, "spread": "0.34 eV (28%)"}, "vibrations": "calculated", "log10_prefactor_per_second_at_250_C": 12.0, "notes_on_the_results": {"doubts": ["By r²SCAN+rVV10 at 250 °C its product mostly falls back, so its rate rests on the assumed further step, and would be higher if that is quicker.", "Its reaction energy is that of a lower form of the product, to which no way was calculated."]}}, "log10_rate_of_the_fastest_reaction_per_site_per_second": {"r²SCAN+rVV10": [-3.4, -3.8, -5.5], "rev-vdW-DF2": [-4.3, -5.5, -6.9], "optB88-vdW": [-0.3, -2.2, -4.2], "HSE06-D3(BJ)": [-2.8, -4.1, -5.8], "ωB97M-V": [-3.0, -3.0, -4.6], "spread": [4.0, 3.3, 2.7]}, "other_reactions": [{"equation": "Ru(tmm)(CO)₃ → Ru(tmm)(CO)₂* + CO", "doubts": ["Some of these results are doubtful; see the notes after them."], "r²SCAN+rVV10": {"reaction_energy_with_the_by_product_in_the_gas_eV": 0.93}, "notes_on_the_results": {"doubts": ["Its saddle is very loose, or another motion's."]}}]}}, "inhibitor_on_the_clean_surfaces": {"Ru(0001)": {"cell": "1.01 nm², 64 atoms before the gas, 3×3 k-points and 510 eV", "whole_molecule": {"held_by": "5 bonds between its C and the face's Ru and 1 bond between its N and the face's Ru", "shortest_distances_Å": {"its C to the face's Ru": 2.15, "its N to the face's Ru": 2.22}, "its_most_stretched_bond": "C–C, by 5%", "bader_charge_of_the_bound_molecule_e": -0.34, "binding_energy_eV": {"r²SCAN+rVV10": -3.61, "rev-vdW-DF2": -3.14, "optB88-vdW": -2.86, "spread": "0.75 eV (21%)"}, "vibrations": "calculated", "desorption": {"log10_prefactor_per_second_at_250_C": 20.0, "log10_rate_constant_per_second": {"r²SCAN+rVV10": [-23.0, -14.8, -9.2], "rev-vdW-DF2": [-17.4, -10.2, -5.4], "optB88-vdW": [-14.1, -7.6, -3.2], "spread": [8.9, 7.2, 6.0]}}}, "fastest_reaction_by_r²SCAN+rVV10_at_250_C": {"equation": "toluidine → C₇H₈N* + H*, by C–H scission", "doubts": ["Some of these results are doubtful; see the notes after them."], "sort": "scission of one of its C–H bonds", "lengths_at_its_top_Å": {"C–H, parting": 1.45}, "bader_charge_of_the_gas's_atoms_at_its_end_e": -0.83, "barrier_eV": {"r²SCAN+rVV10": 0.85, "rev-vdW-DF2": 0.79, "optB88-vdW": 0.86, "spread": "0.07 eV (8%)"}, "top_eV": {"r²SCAN+rVV10": -2.76, "rev-vdW-DF2": -2.35, "optB88-vdW": -2.0, "spread": "0.76 eV (28%)"}, "reaction_energy_eV": {"r²SCAN+rVV10": -3.53, "rev-vdW-DF2": -3.1, "optB88-vdW": -2.78, "spread": "0.75 eV (21%)"}, "vibrations": "calculated", "log10_prefactor_per_second_at_250_C": 13.2, "notes_on_the_results": {"doubts": ["By r²SCAN+rVV10 at 250 °C its H could return within a second, so its rate holds only if that H is carried off."]}}, "log10_rate_of_the_fastest_reaction_per_site_per_second": {"r²SCAN+rVV10": [4.5, 5.3, 5.3], "rev-vdW-DF2": [5.0, 5.3, 5.3], "optB88-vdW": [4.4, 5.3, 5.3], "spread": [0.6, 0.0, 0.0]}, "other_reactions": [{"equation": "toluidine → C₇H₈N* + H*, by N–H scission", "doubts": ["Some of these results are doubtful; see the notes after them."], "r²SCAN+rVV10": {"reaction_energy_eV": -3.65}, "notes_on_the_results": {"doubts": ["Its reaction energy is that of a lower form of the product, to which no way was calculated."]}}]}, "SiO₂": {"cell": "1.45 nm², 101 atoms before the gas, 1×1 k-points and 540 eV", "whole_molecule": {"held_by": "1 hydrogen bond between its N and the face's H", "shortest_distances_Å": {"its N to the face's H": 1.78}, "bader_charge_of_the_bound_molecule_e": 0.1, "binding_energy_eV": {"r²SCAN+rVV10": -1.15, "rev-vdW-DF2": -1.1, "optB88-vdW": -1.37, "HSE06-D3(BJ)": -1.28, "ωB97M-V": -1.18, "spread": "0.27 eV (23%)"}, "vibrations": "calculated", "desorption": {"log10_prefactor_per_second_at_250_C": 18.6, "log10_rate_constant_per_second": {"r²SCAN+rVV10": [6.1, 8.5, 10.1], "rev-vdW-DF2": [6.7, 9.0, 10.5], "optB88-vdW": [3.4, 6.3, 8.3], "HSE06-D3(BJ)": [4.5, 7.2, 9.0], "ωB97M-V": [5.7, 8.2, 9.8], "spread": [3.3, 2.7, 2.2]}}}, "fastest_reaction_by_r²SCAN+rVV10_at_250_C": {"equation": "OH* + toluidine → C₇H₈N* + H₂O", "sort": "condensation of its N–H with the face's O–H group", "lengths_at_its_top_Å": {"N–H, parting": 1.24, "Si–O, parting": 2.08, "H–O, forming": 1.28, "Si–N, forming": 1.84}, "barrier_eV": {"r²SCAN+rVV10": 1.71, "rev-vdW-DF2": 1.67, "optB88-vdW": 1.77, "HSE06-D3(BJ)": 1.77, "ωB97M-V": 1.82, "spread": "0.15 eV (9%)"}, "top_eV": {"r²SCAN+rVV10": 0.57, "rev-vdW-DF2": 0.57, "optB88-vdW": 0.4, "HSE06-D3(BJ)": 0.49, "ωB97M-V": 0.64, "spread": "0.24 eV (42%)"}, "reaction_energy_with_the_by_product_in_the_gas_eV": {"r²SCAN+rVV10": 0.06, "rev-vdW-DF2": 0.05, "optB88-vdW": -0.12, "HSE06-D3(BJ)": -0.11, "ωB97M-V": -0.03, "spread": "0.18 eV"}, "desorption_barrier_of_the_by_product_eV": {"r²SCAN+rVV10": 0.53, "rev-vdW-DF2": 0.48, "optB88-vdW": 0.53, "HSE06-D3(BJ)": 0.5, "ωB97M-V": 0.49, "spread": "0.05 eV (9%)"}, "vibrations": "calculated", "log10_prefactor_per_second_at_250_C": 12.2}, "log10_rate_of_the_fastest_reaction_per_site_per_second": {"r²SCAN+rVV10": [-7.9, -6.6, -5.7], "rev-vdW-DF2": [-7.9, -6.6, -5.7], "optB88-vdW": [-7.8, -5.0, -4.4], "HSE06-D3(BJ)": [-7.8, -5.8, -5.1], "ωB97M-V": [-8.8, -7.2, -6.3], "spread": [1.0, 2.2, 1.9]}, "other_reactions": [{"equation": "toluidine → C₇H₈N* + H*, by N–H scission, opening one of the face's Si–O bonds", "r²SCAN+rVV10": {"reaction_energy_eV": -0.32}, "notes_on_the_results": {"doubts": ["At 250 °C its product mostly falls back."]}}]}}, "inhibitor_layers": {"Ru(0001)": {"form": "a layer of C₇H₈N from toluidine, held by C–Ru and N–Ru bonds (toluidine → C₇H₈N* + ½ H₂)", "molecules_in_the_cell": 3, "molecules_per_nm2": 1.9, "height_Å": 4.1, "bonds_to_the_face": {"C–Ru": {"for_each_molecule": 5.0, "mean_Å": 2.29}, "N–Ru": {"for_each_molecule": 1.0, "mean_Å": 2.14}}, "share_of_the_face_hidden_from_above": 0.84, "widest_opening_from_above_Å": 1.8, "widest_opening_with_one_missing_Å": 6.1, "energy_of_adding_the_first_eV": {"r²SCAN+rVV10": -2.99, "rev-vdW-DF2": -2.58, "optB88-vdW": -2.37, "spread": "0.62 eV (21%)"}}, "SiO₂": {"form": "a layer of C₇H₈N from toluidine, held by N–Si bonds, in place of some of the face's OH (toluidine + OH* → C₇H₈N* + H₂O)", "molecules_in_the_cell": 5, "molecules_per_nm2": 3.4, "height_Å": 4.8, "bonds_to_the_face": {"N–Si": {"for_each_molecule": 1.0, "mean_Å": 1.7}}, "hydrogen_bonds": {"the face's O–H to its N": {"for_each_molecule": 0.2, "mean_Å": 1.83}, "its N–H to the face's O": {"for_each_molecule": 0.2, "mean_Å": 2.17}}, "share_of_the_face_hidden_from_above": 0.85, "widest_opening_from_above_Å": 3.5, "widest_opening_with_one_missing_Å": 3.7, "face's_protons_left_in_the_cell": {"O–H": 1}, "energy_of_adding_the_first_eV": {"r²SCAN+rVV10": 0.06, "rev-vdW-DF2": 0.05, "optB88-vdW": -0.11, "HSE06-D3(BJ)": -0.11, "ωB97M-V": -0.03, "spread": "0.17 eV"}, "notes_on_the_results": {"doubts": ["By r²SCAN+rVV10 this form wouldn't be taken up in 100 s at 100 Pa and then stay for a second, between 100 and 300 °C, so the layer may not form.", "At 200 °C, with the inhibitor at 100 Pa and what it gives off at 0.1 Pa, this layer's free energy is about 0.4 eV a cell above that of a layer of 1 molecule, by r²SCAN+rVV10 and a lone molecule's thermal terms. So it would fill only with more of the inhibitor, or less of that gas."]}}}, "precursor_on_a_full_layer": {"Ru(0001)": {"cell": "1.57 nm², with 148 atoms in the slab and its layer, 2×2 k-points and a cutoff of 540 eV", "doubts": ["Some of these results are doubtful; see the notes after them."], "whole_molecule": {"held_by": "no bond or hydrogen bond, going by distances", "shortest_distances_Å": {"its O to an inhibitor's H": 2.51}, "height_of_its_Ru_above_the_undisturbed_layer's_highest_heavy_atom_Å": 2.8, "bader_charge_of_the_bound_molecule_e": -0.03, "binding_energy_eV": {"r²SCAN+rVV10": -0.6, "rev-vdW-DF2": -0.43, "optB88-vdW": -0.63, "spread": "0.20 eV (33%)"}, "vibrations": "estimated", "desorption": {"log10_prefactor_per_second_at_250_C": 17.6, "log10_rate_constant_per_second": {"r²SCAN+rVV10": [11.7, 12.9, "at once"], "rev-vdW-DF2": ["at once", "at once", "at once"], "optB88-vdW": [11.4, 12.6, "at once"]}}}, "fastest_reaction_by_r²SCAN+rVV10_at_250_C": {"equation": "Ru(tmm)(CO)₃ → C₇H₅O₃Ru* + H*, by C–H scission", "doubts": ["Its product was made from a whole precursor that had reached the metal, by moving one H atom, and no path to that form was searched.", "Some of these results are doubtful; see the notes after them."], "sort": "scission of one of its C–H bonds", "lengths_at_its_top_Å": {"C–H, parting": 1.56}, "barrier_eV": {"r²SCAN+rVV10": 1.33, "rev-vdW-DF2": 1.4, "optB88-vdW": 1.59, "spread": "0.26 eV (20%)"}, "top_eV": {"r²SCAN+rVV10": 0.73, "rev-vdW-DF2": 0.97, "optB88-vdW": 0.97, "spread": "0.24 eV (33%)"}, "reaction_energy_eV": {"r²SCAN+rVV10": -2.06, "rev-vdW-DF2": -1.63, "optB88-vdW": -1.62, "spread": "0.44 eV (21%)"}, "vibrations": "estimated", "log10_prefactor_per_second_at_250_C": 11.2, "notes_on_the_results": {"doubts": ["The search moved inhibitors by up to 3.1 Å across the face, and the energies include that. No barrier to those moves was calculated, so the layer may block more than this shows."]}}, "log10_rate_of_the_fastest_reaction_per_site_per_second": {"r²SCAN+rVV10": [-8.9, -7.7, -6.8], "rev-vdW-DF2": [-11.8, -10.0, -8.7], "optB88-vdW": [-6.3, -5.4, -5.9], "spread": [5.5, 4.6, 2.8]}, "other_reactions": [{"equation": "[C₇H₈N]* + Ru(tmm)(CO)₃ → [C₇H₈N]Ru(tmm)(CO)₂* + CO, where the inhibitor's group is in square brackets", "doubts": ["Some of these results are doubtful; see the notes after them."], "r²SCAN+rVV10": {"top_eV": 1.0, "reaction_energy_with_the_by_product_in_the_gas_eV": 0.63}, "notes_on_the_results": {"doubts": ["Its saddle wasn't followed down to the reactants and the products."]}}], "notes_on_the_results": {"doubts": ["The whole precursor also has a lower state between the inhibitors. In r²SCAN+rVV10 it lies at -1.12 eV from the gas, and a held structure on that way in at +0.73. The rates don't wait in it, and so may be too high where it's cool."]}}, "SiO₂": "It wasn't calculated, since this layer isn't shown to stay at any of these temperatures, by any of the methods."}, "precursor_on_a_layer_with_one_molecule_missing": {"Ru(0001)": {"cell": "1.57 nm², with 132 atoms in the slab and its layer, 2×2 k-points and a cutoff of 540 eV", "not_searched": ["No further reaction was searched, since in the learned potential the precursor reacts freely with the face itself."], "whole_molecule": {"held_by": "bonding of its Ru to the face's Ru, bonding of its C to the face's Ru and bonding of its O to the face's Ru", "shortest_distances_Å": {"its C to the face's Ru": 2.13, "its Ru to the face's Ru": 2.57}, "height_of_its_Ru_above_the_undisturbed_layer's_highest_heavy_atom_Å": -0.8, "bader_charge_of_the_bound_molecule_e": -1.46, "binding_energy_eV": {"r²SCAN+rVV10": -4.01, "rev-vdW-DF2": -3.39, "optB88-vdW": -3.2, "spread": "0.81 eV (20%)"}, "vibrations": "estimated", "desorption": {"log10_prefactor_per_second_at_250_C": 19.1, "log10_rate_constant_per_second": {"r²SCAN+rVV10": [-28.5, -19.3, -13.2], "rev-vdW-DF2": [-21.0, -13.3, -8.1], "optB88-vdW": [-18.8, -11.5, -6.6], "spread": [9.7, 7.8, 6.6]}}}, "fastest_reaction_by_r²SCAN+rVV10_at_250_C": {"equation": "Ru(tmm)(CO)₃ → Ru(tmm)(CO)₂* + CO*", "doubts": ["Some of these results are doubtful; see the notes after them."], "sort": "scission of its Ru–CO bond", "lengths_at_its_top_Å": {"Ru–C, parting": 3.45}, "barrier_eV": {"r²SCAN+rVV10": 0.59, "rev-vdW-DF2": 0.52, "optB88-vdW": 0.47, "spread": "0.12 eV (20%)"}, "top_eV": {"r²SCAN+rVV10": -3.42, "rev-vdW-DF2": -2.87, "optB88-vdW": -2.73, "spread": "0.69 eV (20%)"}, "reaction_energy_eV": {"r²SCAN+rVV10": -4.04, "rev-vdW-DF2": -3.53, "optB88-vdW": -3.41, "spread": "0.63 eV (16%)"}, "vibrations": "estimated", "log10_prefactor_per_second_at_250_C": 12.8, "notes_on_the_results": {"doubts": ["By r²SCAN+rVV10 at 250 °C its product mostly falls back, so its rate rests on the assumed further step, and would be higher if that is quicker, as when its parts move apart on the metal or one of them desorbs.", "Its saddle wasn't followed down to the reactants and the products."]}}, "log10_rate_of_the_fastest_reaction_per_site_per_second": {"r²SCAN+rVV10": [0.9, 0.8, 0.7], "rev-vdW-DF2": [2.2, 1.9, 1.7], "optB88-vdW": [3.0, 2.5, 2.2], "spread": [2.1, 1.7, 1.5]}, "other_reactions": [{"equation": "Ru(tmm)(CO)₃ → its products* (Ru–C parted)", "doubts": ["Some of these results are doubtful; see the notes after them."], "r²SCAN+rVV10": {"reaction_energy_eV": -3.64}, "notes_on_the_results": {"doubts": ["No barrier was found.", "At 250 °C its product mostly falls back.", "That nothing hinders its way from the gas is the learned potential's finding alone."]}}]}, "SiO₂": "It wasn't calculated, since this layer isn't shown to stay at any of these temperatures, by any of the methods."}, "comparison": {"about": "These are calculated steps on ideal slabs, and no forecast of whether or where a film grows, even where the methods agree. A rule that we built on such steps called 22 of 50 published cases of selective deposition rightly (44%), where always saying “no selectivity” gets 25. What follows comes from the same states as the rates above. The precursor's uptake is how often an empty site gains it for at least a second. Where the bound molecule stays that long, every collision is assumed to count, less any that a calculated saddle before that state turns back. Otherwise it's the collisions times the chance of its likeliest reaction that leaves its central atom there. It has a range where a product can fall back or carry that atom off, or where the whole molecule, if it ignored its neighbours, would fill most sites but leaves within a second, as the further step that uses that state up takes a second or no time. Where r²SCAN+rVV10 has a by-product leave within that second, its calculated exit is the further step, and gives no range. By our own criterion the inhibitor stays where a lone molecule takes the layer's form within 100 s at 100 Pa, and then can't return to the gas within a second. A form that loses an H to a metal, or an acidic one to a bare metallic nitride's N or a metal's adsorbed O (whose hop to the metal is assumed), stays instead unless it's over 0.2 eV uphill in free energy, with that H adsorbed or gone as H₂ at 0.1 Pa, and always where we lack the H's energy. The layer is then taken to be complete, unless heat removes one of its molecules, or takes one over the top of a scission on a metal (other than a β hydrogen's), within a second, which may only thin it, and the precursor then has no rate. Nor has it where a form that wouldn't last crosses such a top, or loses one of two fragments other than H, sooner than it returns to the gas. Otherwise, where no form stays the surface is taken to be clean, though a few molecules may still break there, and where only another form does, whose layer wasn't calculated, the precursor has no rate. A layer is full by our own cut-off on what a further molecule gains, and a missing molecule's site is as it was before the inhibitor came. Further bonds, cross-links and reactions of a molecule's leftover ligands are left out, and only a few sorts of loss were searched. A form that has given off a by-product is assumed not to return, though on a hydroxylated oxide it might, by taking a neighbouring OH's proton.", "the_inhibitor's_fate": {"Ru(0001)": {"note": "These leave out its decomposition, which has no calculated rate.", "r²SCAN+rVV10": ["stays unless it decomposes", "stays unless it decomposes", "stays unless it decomposes"], "rev-vdW-DF2": ["stays unless it decomposes", "stays unless it decomposes", "stays unless it decomposes"], "optB88-vdW": ["stays unless it decomposes", "stays unless it decomposes", "stays unless it decomposes"]}, "SiO₂": {"r²SCAN+rVV10": ["reacts too slowly to stay", "reacts too slowly to stay", "reacts too slowly to stay"], "rev-vdW-DF2": ["reacts too slowly to stay", "reacts too slowly to stay", "reacts too slowly to stay"], "optB88-vdW": ["reacts too slowly to stay", "reacts too slowly to stay", "reacts too slowly to stay"], "HSE06-D3(BJ)": ["reacts too slowly to stay", "reacts too slowly to stay", "reacts too slowly to stay"], "ωB97M-V": ["reacts too slowly to stay", "reacts too slowly to stay", "reacts too slowly to stay"]}}, "log10_of_the_precursor's_uptake_on_Ru(0001)_over_that_on_SiO₂": {"without the inhibitor": {"r²SCAN+rVV10": [7.6, 8.0, "7.0 to 9.6"], "rev-vdW-DF2": [8.5, "7.9 to 9.6", "7.5 to 11.0"], "optB88-vdW": [4.5, "4.7 to 6.4", "4.8 to 8.3"], "spread": [4.0, 3.3, 2.7]}}, "at_250_C": {"the inhibitor": "By r²SCAN+rVV10, on Ru(0001) the inhibitor stays unless it decomposes, and on SiO₂ it reacts too slowly to stay. On Ru(0001) no rate is given for the layer's loss by heat or H₂. The film's own surface is like Ru(0001), so in this model further doses of the inhibitor would fare on the film as they do there.", "without the inhibitor": "By r²SCAN+rVV10, on Ru(0001) the precursor binds by 4.2 eV and stays, and is assumed to be taken up at every collision, which is an upper limit, as any barrier on its way in is left out. On Ru(0001) its bound state already has a bond far longer than in the gas, and so is partly reacted. On SiO₂ the precursor is taken up by reacting (O–H* + Ru(tmm)(CO)₃ → O–Ru(CO)₃(tmm·H)*), at about 10^-4 s⁻¹. Its calculated uptake is at least tenfold faster on Ru(0001) by all 3 methods."}}, "run_times": {"about": "Measured hours of all the calculations that this pair draws on, most of which other records share. A card is a GPU.", "programs": ["dft", "dft", "PET-MAD-S 1.6.0", "simple-dftd3 1.7"], "r²SCAN+rVV10": {"core_hours": 1398.77}, "rev-vdW-DF2": {"core_hours": 177.66}, "optB88-vdW": {"core_hours": 185.12}, "HSE06-D3(BJ)": {"core_hours": 23.91, "card_hours": 0.06}, "ωB97M-V": {"core_hours": 60.38, "card_hours": 0.13}, "searches, and other runs": {"core_hours": 458.69, "card_hours": 0.29}}}